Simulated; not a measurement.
{"formula": "BaLa2O4", "space_group": "Pnma", "property": "point defect", "of": {"defect": "Cl on O's site", "site": ["O", "4c", 0.0684, 0.25, 0.5778]}, "method": {"name": "r²SCAN supercell at one k-point, searched from several starting structures in PBEsol, corrected for its size, and set against HSE06's band edges", "program": "VASP 6.6.1, with our DFT code for the band edges and the permittivity, and pydefect 0.10.1 for the correction", "known_error": "Twenty donors' levels were 0.15 eV from measured ones on average, but the seven deeper than 0.1 eV were 0.4 off and the worst 1.4; formation energies were 0.5 eV off for Schottky and Frenkel pairs, nearly all in halides, and a like calculation of neutral oxygen vacancies was 0.8 eV off."}, "notes": ["The remaining notes are on the crystal's structure and ground state.", "The gap in r²SCAN is typically 20 to 30% too narrow, by our tests."], "caution": "Some of these results are doubtful; see the notes after them.", "values": {"host_band_gap_eV": 4.55, "stable_charges": [1, 0], "further_charges_may_be_stable": true, "transition_levels": [{"charges": "+1/0", "above_valence_band_eV": null, "below_conduction_band_eV": null}], "formation_energy_with_fermi_level_at_valence_band_top_eV": {"+1": -2.0, "0": null}, "formation_energy_with_fermi_level_in_mid_gap_eV": 0.28, "growth_for_these_energies": {"favours_the_defect": "most", "chemical_potentials_from_elements_at_0_K_eV": {"Cl": -4.53, "O": -5.61}, "in_equilibrium_with": ["elemental Ba", "solid La₂O₃ from the Materials Project", "solid Ba₄OCl₆ from the Materials Project"]}}, "structure": {"cell": {"a": 10.715, "b": 3.703, "c": 12.652}, "sites": [["Ba", "4c", 0.2508, 0.25, 0.1456], ["La", "4c", 0.0733, 0.25, 0.8851], ["La", "4c", 0.0844, 0.25, 0.3886], ["O", "4c", 0.0684, 0.25, 0.5778], ["O", "4c", 0.2852, 0.25, 0.8219], ["O", "4c", 0.3726, 0.25, 0.5164], ["O", "4c", 0.4915, 0.25, 0.2837]], "relaxed_in": "r²SCAN", "starting_structure": "a calculated one from the Materials Project"}, "ground_state": {"method": "r²SCAN", "program": "our DFT code", "energy_above_hull_meV_per_atom": 0, "magnetic_order": "none"}, "notes_on_the_results": {"notes": ["Charges from +1 to −1 were calculated, in a supercell of 84 atoms whose images lie 10.7 Å apart. There, at one mean-value k-point, away from Γ, VASP relaxed ten defect structures with PBEsol, and then, with r²SCAN, the best at each charge that the defect held. A relaxation stops, often at its first step in the second functional, once it is predicted to gain under 4 meV more in the first or 8 meV in the second, and that gain is counted. One that runs out of steps may have up to 50 meV left. The size correction (after Kumagai and Oba) uses a static permittivity of 24 to 32 by axis. Of three sites it is on the one that is lowest at a charge of +1, by 0.11 and 0.12 eV in PBEsol. Its other charges were started only there, and on another site its levels may differ. Of the four sites that O has, only three were calculated.", "Aligned by the mean electrostatic potential, HSE06's valence-band top lies 0.72 eV below r²SCAN's, and its conduction-band bottom 0.25 eV above r²SCAN's, whose gap is 3.58 eV with the supercell's settings. Unless it is said below, a deep level stays put while those edges move, so its depth changes by that edge's shift.", "The level (+1/0) isn't settled: at a charge of 0, the search for a trapped electron found only one that has at most a quarter of its orbital on any one atom, and whose depth this method can't give. Such a carrier can still be a small polaron that one atom shares with its neighbours. By r²SCAN or r²SCAN+rVV10, with the self-interaction taken out, most that we examined had over two thirds of their orbital on seven atoms. It isn't known whether the defect can turn negative.", "At a charge of +1, it has 3 La at 2.85 Å, 2 Ba at 2.91 Å and 6 O at 3.16 to 3.35 Å, where O had 3 La at 2.40 to 2.51 Å, 2 Ba at 2.81 Å and 6 O at 3.07 to 3.35 Å, and lies 0.3 Å off the site.", "Much of the conduction-band bottom lies on La, whose 4f levels r²SCAN misplaces, so the defect's levels are less sure than usual. At a charge of −1 the extra electrons spread widely from each of the search's usual starting structures that settled in PBEsol, whose conduction band lies too low. So four distorted starting structures were relaxed again at a k-point where that band lies 0.54 eV higher. None gave a settled structure with those electrons localised in the gap. A DX centre isn't ruled out.", "These further numbers aren't settled. At a charge of 0 the search for a trapped electron found one that is bound by 0.35 eV, but only 22% of it lies on its leading atom. The distortion that traps the electron costs 0.74 eV, so that its light would peak at 3.46 eV.", "These numbers aren't settled, and are only for information. With the Fermi level at the valence-band top, the formation energy came out at 2.54 eV or less at a charge of 0. A bound isn't a run's energy, but that of the next charge with a weakly bound carrier added.", "Cl₂ and O₂ are taken as no richer than at 1000 K and 1 bar, and all else is at 0 K. With the Fermi level less than 2.00 eV above the valence-band top its energy is below zero, so it would form until it had pushed the Fermi level back.", "Only the nearest neighbours are listed, so longer bonds may be left out. HSE06 often makes so wide a gap too narrow, by a few tenths of an eV or, in the widest, by over 2 eV, so levels may lie further from one edge or both than is given, and one just inside the true gap may be missed. The edges' error also passes into the formation energies of charged states, and of those with a shallow or localised carrier.", "The remaining notes are on the crystal's structure and ground state.", "Learned potentials relaxed some other structures of this formula and put them higher, and DFT didn't calculate them, so one may still be lower."]}, "run_times": {"this_property": ["Our DFT code, r²SCAN single point (28 atoms, 20 k-points): 31 s on 4 vCPUs (AMD EPYC).", "Our DFT code, HSE06 single point with band energies (28 atoms, 12 k-points, bands at 2 k-points): 4.3 min on 16 vCPUs (AMD EPYC).", "Our DFT code, r²SCAN single point with band energies (28 atoms, 48 k-points, bands at 4 k-points): 13 s on 16 vCPUs (AMD EPYC).", "Our DFT code, r²SCAN DFPT Γ-point phonons, permittivity and Born charges with their ground state (28 atoms, 20 k-points, further k-points of its own for the field's response): 88 s on 16 vCPUs (AMD EPYC).", "pydefect, finite-size charge corrections, 13 runs: 2 to 4 s each on 4 vCPUs, summing to 32 s.", "Its runs, timed or not, include those on the perfect crystal, and any on an element, but not those behind its hull of competing phases."]}}